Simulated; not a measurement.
{"step": "CHCHC* → CHC* + CH*", "face": "Ti₅Si₃(0001)", "about": "Part of a network of reactions for the thermal atomic layer deposition of Ti5Si3 on itself. The slab was cut from the crystal at rev-vdW-DF2's lattice (a = 7.444, c = 5.105 Å), and is 7.7 Å thick, with its lowest 53% of atoms held and Si and Ti outermost. In rev-vdW-DF2 it had the lowest surface energy of 13 endings of 3 low-index faces that aren't polar, each in its smallest cell, at chemical potentials midway between those of the film's equilibria with its two neighbouring solids. It's a magnet in rev-vdW-DF2, with up to 0.3 μB on an atom, and the learned potentials that proposed its structures take no spin. In rev-vdW-DF2's tests of this slab with Cl, CO and an adatom, a finer k-mesh than the energies' moved an energy of adsorption by up to 0.005 eV (0.2%), and more held layers by 0.08 eV (3.8%), where the percentages are of those energies' mean size. The moments lie in the slab's held underside, and the calculated crystal has none. They vary by a few μB a cell with the method and the k-mesh, at little cost in energy. r²SCAN+rVV10 would make the clean slab a stronger magnet, and 10 meV an atom lower than without spin, but that state isn't used.", "method": "Plane-wave PAW DFT in our DFT code. rev-vdW-DF2 made the structures and vibrations, from starts that learned potentials proposed, and r²SCAN+rVV10, optB88-vdW and RPBE are single points on those structures. optB88-vdW is close kin to rev-vdW-DF2, so their agreement shows little, and RPBE has no dispersion, so it binds large fragments too weakly. A star marks what is adsorbed. Each fragment is alone in its cell on a clean face, where a film that grows is crowded and rough. Energies are electronic, with no zero-point energy unless they say so. The slab is Ti54Si36, with its lowest 48 atoms held, in a cell of 1.44 nm² by 25 Å, with a dipole correction. Its k-mesh is 2×2 shifted for structures and 3×3 shifted for energies, which are extrapolated from a Gaussian smearing of 0.2 eV. Each energy had a search for lower electronic states. rev-vdW-DF2's also tested for a magnet, and the other methods have spin only where it found one. Wavenumbers are with the slab held still, so by the reduced mass the stretch of a bond to one of its atoms is too low, by up to about half where that atom is much the lighter. Reactants and products are each at their lowest found, and apart, from runs that aren't among those timed here. Atoms count as bonded within 1.22 times the sum of their covalent radii plus 0.1 Å, and hollows of different stacking aren't told apart.", "search": "The learned potential PET-MAD began 18 scans and 40 guesses with the bonds half made, and refined the lowest, which it also tried at 24 other places. Another learned potential climbed from 32 copies of the lowest tops. DFT tried 1 of the lowest paths, and a lower one may exist. Moves between sites and conformers are taken to be faster than the step. One calculator jumped between all these structures, which is the likely cause of any warning on its trajectory's energy.", "known_errors": ["Against 15 barriers of small molecules on Ru, Rh, Ir and NiAl, derived from measurements (three are those of functionals that match molecular beams, one of them RPBE), the mean absolute error was 0.41 eV (46% of the mean size) in rev-vdW-DF2, 0.50 (55%) in r²SCAN+rVV10, 0.35 (39%) in optB88-vdW and 0.16 (18%) in RPBE. On average rev-vdW-DF2 put the 7 from the gas 0.56 eV (77%) too low, the 5 splittings on the surface 0.29 eV (31%) too low and the 3 recombinations 0.28 eV (22%) too high. In rev-vdW-DF2, 29 differences between them of over 0.2 eV (0.87 on average) were 58% off, and 86% had the right sign. So rev-vdW-DF2 missed our pass mark (0.2 eV and 25%, with differences under 50% off and 85% right in sign). RPBE met it. Trends between faces are barely tested. No measured case had a halogen, a precursor or a large ligand, or was on Mo or a silicide.", "A random 162 steps were searched again on PET-MAD alone, about three times as hard and from another seed. In rev-vdW-DF2 its top was over 0.1 eV lower (about 14% of a typical barrier) in 24, and that much higher in 11. Only 10 of the lower ones were converged saddles that lead to the products, and those were at most 0.5 eV lower.", "As a test of the program alone, VASP made r²SCAN+rVV10 single points on the same structures for 1099 steps of smaller fragments without spin. Its barriers differed from our DFT code's by a mean 0.004 eV (0.6% of their mean size), and by at most 0.03."], "outcome": "The top is a saddle that was converged on DFT's forces, with a negative curvature along its mode. DFT relaxations from its two sides gave the structures before and after it. Those could stop at 0.05 eV/Å, so either may be a shelf and no true minimum.", "top_above_the_reactants_eV": {"rev-vdW-DF2": 1.19, "r²SCAN+rVV10": 1.28, "optB88-vdW": 1.25, "RPBE": 1.34, "range": "0.15 eV, 12% of their mean size (0.09 eV without RPBE)"}, "reaction_energy_eV": {"rev-vdW-DF2": -0.87, "r²SCAN+rVV10": -0.98, "optB88-vdW": -0.86, "RPBE": -0.77, "range": "0.21 eV, 24% of their mean size (0.12 eV without RPBE)", "signs": "agree"}, "rates": {"about": "By transition-state theory, at kT/h over the highest in free energy of the top and the two sides, with no tunnelling, diffusion or count of equivalent paths. Where two fragments meet, a constant is per site, and is to be multiplied by both coverages. The adsorbate's atoms vibrate harmonically on a rigid slab, with imaginary modes and those under 50 cm⁻¹ raised to that, which understates the entropy of what is loosely bound.", "°C": [200, 300, 400], "forward": {"rev-vdW-DF2_zero_point_change_to_the_top_eV": -0.08, "rev-vdW-DF2_prefactor_over_the_top_at_300_°C_per_s": "5.4e+12", "log10_rate_constant_per_s": {"rev-vdW-DF2": [0.9, 3.0, 4.5], "r²SCAN+rVV10": [-0.1, 2.2, 3.8], "optB88-vdW": [0.2, 2.4, 4.0], "RPBE": [-0.7, 1.7, 3.3], "range": [1.6, 1.3, 1.2], "range_without_RPBE": [1.0, 0.8, 0.7]}}, "backward": {"rev-vdW-DF2_zero_point_change_to_the_top_eV": 0.04, "rev-vdW-DF2_prefactor_over_the_top_at_300_°C_per_s": "3.9e+12", "log10_rate_constant_per_s": {"rev-vdW-DF2": [-9.7, -5.8, -3.1], "r²SCAN+rVV10": [-11.8, -7.5, -4.6], "optB88-vdW": [-10.3, -6.3, -3.5], "RPBE": [-10.2, -6.2, -3.5], "range": [2.1, 1.7, 1.5], "range_without_RPBE": [2.1, 1.7, 1.5]}}}, "in_rev-vdW-DF2": {"apart": {"CHCHC*": "C to 3 Ti; C to 2 Ti; C to 1 Si and 2 Ti", "CH*": "C to 1 Si and 3 Ti", "CHC*": "C to 3 Ti; C to 1 Si and 2 Ti"}, "along_the_path": {"before": {"eV_against_the_top_on_the_structures_mesh": -1.19, "parting_C2–C4_Å": 1.41, "bonded": "C to 3 Ti; C to 2 Ti; C to 1 Si and 2 Ti"}, "top": {"eV_against_the_top_on_the_structures_mesh": 0.0, "parting_C2–C4_Å": 1.91, "bonded": "C to 3 Ti; C to 1 Si and 2 Ti (×2)"}, "after": {"eV_against_the_top_on_the_structures_mesh": -0.74, "parting_C2–C4_Å": 3.2, "bonded": "C to 3 Ti; C to 1 Si and 2 Ti; C to 1 Si and 3 Ti"}}, "at_the_top": {"bonds_to_the_slab_Å": {"C1–Ti(s)": [1.99, 2.07, 2.11], "C2–Si(s)": [2.08], "C2–Ti(s)": [2.25, 2.29], "C4–Si(s)": [1.95], "C4–Ti(s)": [2.02, 2.31]}, "own_bonds_Å": {"C1–C2": 1.43, "C2–H3": 1.1, "C2–C4": 1.91, "C4–H5": 1.09}, "bader_charge_e": -2.65, "bader_charges_e": {"C1": -1.04, "C2": -0.62, "H3": 0.07, "C4": -1.13, "H5": 0.07}, "work_function_eV": {"clean": 4.54, "with_it": 4.39}, "d_band_centre_of_the_bonded_atoms_when_clean_eV": 1.02, "moment_of_the_cell_μB": {"clean": 2.07, "with_it": 2.58}, "largest_move_of_a_slab_atom_Å": 0.24, "wavenumbers_cm-1": "290i 288 350 409 448 514 557 597 742 856 923 1075 1156 3004 3063", "structure_Å": "C1 0.00 0.00 0.90; C2 -1.16 -0.71 1.34; H3 -1.41 -0.80 2.40; C4 -1.41 -2.54 0.85; H5 -1.66 -3.00 1.81; Ti(s) 0.10 -1.75 -0.21; Ti(s) -1.53 0.98 -0.17; Ti(s) 1.45 0.91 -0.11; Si(s) -2.63 -1.29 -0.01; Ti(s) -2.11 -3.59 -1.07"}}, "doubts": ["Some of these results are doubtful; see the notes after them."], "notes_on_the_results": {"doubts": ["CHCHC* has no spin in r²SCAN+rVV10, which would make the slab a stronger magnet. Its energy includes rev-vdW-DF2's change with spin less the clean slab's, of -0.02 eV.", "CHCHC* had the program's warning on its electronic state: unconfirmed state.", "CH* has no spin in r²SCAN+rVV10, which would make the slab a stronger magnet. Its energy includes rev-vdW-DF2's change with spin less the clean slab's, of -0.02 eV.", "CH* had the program's warning on its electronic state: unconfirmed state.", "CHC* has no spin in r²SCAN+rVV10, which would make the slab a stronger magnet. Its energy includes rev-vdW-DF2's change with spin less the clean slab's, of -0.01 eV.", "CHC* had the program's warning on its electronic state: unconfirmed state.", "The top has no spin in r²SCAN+rVV10, which would make the slab a stronger magnet. Its energy includes rev-vdW-DF2's change with spin less the clean slab's, of -0.02 eV.", "The top had the program's warning on its electronic state: unconfirmed state."]}, "run_times": ["a search for a fragment's poses with the learned potential PET-MAD (95 atoms): 685 s on 16 vCPUs (AMD EPYC).", "a search for a step's saddles with the learned potential PET-MAD (95 atoms): 440 s on 16 vCPUs (AMD EPYC).", "rev-vdW-DF2 search for a saddle and its ends in our DFT code, with the learned potential PET-MAD choosing the steps (95 atoms): 2,491 s on 16 vCPUs (Intel Xeon).", "rev-vdW-DF2 relaxation of a slab in our DFT code (90 atoms): 360 s on 16 vCPUs (AMD EPYC).", "rev-vdW-DF2 single point on a slab in our DFT code, with a search for lower electronic states, 5 runs (90 to 95 atoms): 38 to 9,352 s each on 16 vCPUs (AMD EPYC, Intel Xeon).", "r²SCAN+rVV10 single point on a slab in our DFT code, with a search for lower electronic states, 2 runs (90 to 95 atoms): 227 to 334 s each on 16 vCPUs (AMD EPYC, Intel Xeon).", "optB88-vdW single point on a slab in our DFT code, with a search for lower electronic states, 2 runs (90 to 95 atoms): 889 to 2,347 s each on 16 vCPUs (AMD EPYC, Intel Xeon).", "RPBE single point on a slab in our DFT code, with a search for lower electronic states, 2 runs (90 to 95 atoms): 1,175 to 1,381 s each on 16 vCPUs (AMD EPYC, Intel Xeon).", "searches for saddles and their ends with a learned potential, and not DFT (95 atoms): 23 s on one shared H100.", "rev-vdW-DF2 force constants of an adsorbate by finite differences in our DFT code (95 atoms): 974 s on 16 vCPUs (AMD EPYC)."]}